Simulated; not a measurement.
{"formula": "NaNi4(PO4)3", "space_group": "Pnnm", "property": "relaxed structure and formation energy", "method": {"name": "r²SCAN+U (U = 2.4 eV on Ni)", "program": "dft", "known_error": "On oxides and halides with a U in our tests, it missed measured formation enthalpies by 0.03 eV per atom and volumes by 1% on average. Its competing phases and elements may have used any of our builds. Put on one zero, their energies agreed within 0.13 meV per atom in nine of ten, but about one magnetic run in fifty ended in another state."}, "notes": ["A learned potential took the relaxation's first steps, and DFT finished it. No distortion of lower symmetry was looked for, except any that an order of spins or orbitals brings, so the crystal may be unstable against one.", "The hull is built from a list of measured and predicted phases of these elements, in the same method. Most of those were relaxed by a learned potential and then loosely by DFT, which in a few left the potential's cell as it was.", "The energies of the metals with a U, and of O₂, F₂ and Cl₂, each have a shift that is fitted to measured formation enthalpies.", "A label such as Ni1 counts that element's sites, in the structure's order.", "The formation energy is relative to bcc Na, Ni's fitted energy, black P (measured enthalpies usually start from red P or else from white P, which lies higher) and O₂'s fitted energy.", "Our list of phases has no other structure of this formula, so none was compared.", "In our tests on oxides of divalent Mn or Ni, the gap in r²SCAN with a U was mostly too narrow, by up to 1.8 eV.", "r²SCAN+U can choose the wrong magnetic order, or give one to a crystal that really has none."], "structure": {"cell": {"a": 9.477, "b": 16.073, "c": 6.113}, "sites": [["Na", "4g", 0.2214, 0.033, 0], ["Ni", "4g", 0.0385, 0.5922, 0], ["Ni", "4g", 0.4917, 0.6421, 0], ["Ni", "8h", 0.2467, 0.2971, 0.2511], ["P", "4g", 0.0432, 0.219, 0], ["P", "4g", 0.2925, 0.4651, 0], ["P", "4g", 0.4522, 0.1607, 0], ["O", "4g", 0.1039, 0.3109, 0], ["O", "4g", 0.1186, 0.7753, 0], ["O", "4g", 0.1323, 0.4793, 0], ["O", "4g", 0.3627, 0.5484, 0], ["O", "4g", 0.3851, 0.8287, 0], ["O", "4g", 0.3828, 0.2518, 0], ["O", "8h", 0.0985, 0.6141, 0.3], ["O", "8h", 0.1046, 0.1816, 0.2095], ["O", "8h", 0.1618, 0.9116, 0.2982]], "relaxed_in": "r²SCAN+U (U = 2.4 eV on Ni)", "before_relaxation": {"source": "a calculated one from the Materials Project", "space_group": "Pnnm", "cell": {"a": 9.555, "b": 16.141, "c": 6.156}, "sites": [["Na", "4g", 0.2211, 0.0351, 0], ["Ni", "4g", 0.0346, 0.5929, 0], ["Ni", "4g", 0.4936, 0.6415, 0], ["Ni", "8h", 0.2477, 0.2965, 0.2501], ["P", "4g", 0.0444, 0.2175, 0], ["P", "4g", 0.2933, 0.4651, 0], ["P", "4g", 0.4567, 0.1599, 0], ["O", "4g", 0.1061, 0.3102, 0], ["O", "4g", 0.1172, 0.7763, 0], ["O", "4g", 0.1328, 0.4799, 0], ["O", "4g", 0.3631, 0.5486, 0], ["O", "4g", 0.3807, 0.8294, 0], ["O", "4g", 0.3854, 0.2513, 0], ["O", "8h", 0.0938, 0.6128, 0.2998], ["O", "8h", 0.1063, 0.1797, 0.2095], ["O", "8h", 0.1609, 0.9115, 0.2971]]}}, "values": {"formation_energy_eV_per_atom": -2.048, "energy_above_hull_meV_per_atom": 20, "band_gap_eV": 3.33, "gap_is_direct": false, "least_direct_gap_eV": 3.69, "density_g_per_cm3": 3.87, "volume_Å3_per_atom": 11.64, "magnetic_order": "ferrimagnetic", "kind_of_order_is_decided_in_this_method": true, "net_moment_μB_per_formula_unit": 4.0, "dimensions_of_bonding": 3, "is_polar": false, "nearest_neighbours_Å": {"P–O": 1.5, "Ni–O": 1.94, "Na–O": 2.47}, "neighbours": {"Na": "8 O at 2.47 to 3.17 Å [2 more O at 3.47 Å]", "Ni1": "5 O at 1.95 to 2.06 Å [NiO₅ trigonal bipyramid]", "Ni2 and Ni3": "6 O at 1.94 to 2.31 Å [NiO₆ octahedron, uneven bonds, angles 68 to 116°]", "P1, P2 and P3": "4 O at 1.50 to 1.61 Å", "O1 and O6": "1 P at 1.59 to 1.61 Å and 3 Ni at 2.06 to 2.13 Å", "O2, O3 and O5": "1 P at 1.53 to 1.55 Å and 2 Ni at 1.99 to 2.03 Å", "O4": "1 P at 1.50 Å, 1 Ni at 1.94 Å (P–O–Ni 167°) and 2 Na at 3.17 Å", "O7": "1 P at 1.51 Å, 1 Ni at 1.95 Å (P–O–Ni 139°) and 1 Na at 2.47 Å", "O8 and O9": "1 P at 1.53 to 1.56 Å, 2 Ni at 2.06 to 2.31 Å and 1 Na at 2.73 to 2.93 Å"}, "shortest_distances_of_other_pairs_Å": {"Na–P": 3.0, "Ni–Ni": 3.04, "Na–Ni": 3.93}, "lowest_mixture_of_other_formulas": [{"formula": "Ni3(PO4)2", "space_group": "P2_1/c", "share_of_atoms": 0.65, "formation_energy_eV_per_atom": -1.996, "structure_is_from": "the Materials Project"}, {"formula": "NaNiPO4", "space_group": "Pnma", "share_of_atoms": 0.35, "formation_energy_eV_per_atom": -2.202, "structure_is_from": "the Materials Project"}], "energy_above_that_mixture_meV_per_atom": 20}, "notes_on_the_results": {"notes": ["Through its 8 O, Na shares edges with 2 Ni and 4 P, and corners with 2 Na and 8 Ni. Through its 5 O, Ni1 shares an edge with 1 Ni, and corners with 2 Na, 2 Ni (Ni–O–Ni 121°) and 5 P. Through its 6 O, Ni2 shares edges with 2 Na, 2 Ni and 1 P, and corners with 2 Na, 2 Ni (Ni–O–Ni 114°) and 4 P. Through its 6 O, Ni3 shares edges with 3 Ni and 1 P, and corners with 2 Na, 2 Ni (Ni–O–Ni 114 to 121°) and 4 P. Through its 4 O, P1 shares edges with 1 Na and 2 Ni, and corners with 5 Ni. Through its 4 O, P2 shares edges with 2 Na and 1 Ni, and corners with 5 Ni. Through its 4 O, P3 shares an edge with 1 Na, and corners with 7 Ni.", "The relaxed crystal is itself among the listed phases, one from the Materials Project, and the Materials Project or the COD lists a sample in its space group.", "Occupations of the d shells' natural orbitals, out of 1 for each spin, with U = 2.4 eV on Ni: Ni1, majority 1.00 × 4, 0.99 and minority 1.00 × 3, 0.13, 0.10; Ni2, majority 1.00 × 4, 0.99 and minority 1.00 × 3, 0.13, 0.11; Ni3, majority 1.00 × 5 and minority 1.00 × 3, 0.14, 0.12.", "The band gap runs from the top of the valence bands at Γ in the majority spin to the bottom of the conduction bands at Γ in the other. The least direct gap within one spin lies at Γ."]}, "run_times": {"relaxation_and_ground_state": ["The learned potential PET-OMat, first guess at the structure, which DFT may not use (80 atoms): 11 s on 4 vCPUs (Intel Xeon).", "r²SCAN+U single point, 85 runs (spin-polarised): from 17 s (80 atoms, 8 k-points, light settings) to 3.3 min (80 atoms, 48 k-points) on 16 vCPUs, summing to 60 min.", "r²SCAN+U single point (80 atoms, 8 k-points, light settings): 48 s on 4 vCPUs (Intel Xeon).", "r²SCAN+U relaxation (80 atoms, 12 k-points, spin-polarised, 6 steps): 62 s on 16 vCPUs (Intel Xeon).", "r²SCAN+U single point with band energies, 2 runs (80 atoms, 48 k-points, spin-polarised): 73 s (bands at 4 k-points) and 4.0 min (bands at 40 k-points) on 16 vCPUs (Intel Xeon).", "Together these used 18 vCPU-hours."]}}